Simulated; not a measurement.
{"formula": "Sr3HfTi2O9", "space_group": "P-3m1", "property": "refractive index and optical absorption", "method": {"name": "r²SCAN by independent particles, moved to HSE06's gap, without excitons, local fields, phonons or spin–orbit coupling", "program": "dft", "known_error": "In our tests on 54 crystals with direct gaps over 1.2 eV, it missed the refractive index measured below the gap by 3% on average, while Abbe numbers were about a quarter too high, and absorption near the edge was often only half the measured."}, "notes": ["The onsets share the error of HSE06's gap. In our tests on 25 oxides of early transition metals to which it gave 2 to 4 eV, HSE06 missed the measured gap, mostly an edge of absorption, by 0.4 eV on average, and was usually too wide.", "Coordinates of k are in the reciprocal axes of the conventional cell.", "The remaining notes are on the crystal's structure and ground state.", "The gap in r²SCAN is typically 20 to 30% too narrow, by our tests."], "values": {"refractive_index_at_long_wavelengths": 2.12, "electronic_permittivity": 4.5, "refractive_index_at_589_nm": 2.18, "birefringence_at_long_wavelengths": 0.0, "birefringence_at_589_nm": 0.001, "abbe_number": 24, "onset_of_direct_absorption_at_1_per_μm_eV": 4.15, "onset_above_band_gap_eV": 0.36, "onset_of_direct_absorption_at_10_per_μm_eV": 4.45, "direct_absorption_at_589_nm_per_μm": 0, "efficiency_of_an_ideal_solar_cell_0.5_μm_thick_by_direct_absorption_percent": 0.0}, "structure": {"cell": {"a": 5.619, "c": 6.899}, "sites": [["Sr", "1a", 0, 0, 0], ["Sr", "2d", "1/3", "2/3", 0.3245], ["Hf", "1b", 0, 0, 0.5], ["Ti", "2d", "1/3", "2/3", 0.8375], ["O", "3e", 0.5, 0, 0], ["O", "6i", 0.171, 0.829, 0.674]], "relaxed_in": "r²SCAN", "starting_structure": "a calculated one from the Alexandria database"}, "ground_state": {"method": "r²SCAN", "program": "dft", "energy_above_hull_meV_per_atom": 18, "magnetic_order": "none"}, "notes_on_the_results": {"notes": ["Every transition is moved up by 1.12 eV, which makes the least direct gap 4.00 eV, as in HSE06. The band gap in HSE06 is 3.79 eV, and without phonons nothing is absorbed between the two.", "The transition across r²SCAN's least direct gap, at a point near k = (0.02, 0.11, 0.19), is forbidden or nearly so: its Kane energy 2|p|²/m is under 0.01 eV. The first transition at that point whose mean Kane energy is 1 eV or more lies 0.31 eV higher.", "The polarisations' onsets lie close together: their spread, from where one reaches 1 per μm to where all do, is 0.01 eV.", "Up to 11 eV, the mean ε₂, smoothed by 0.1 eV, has peaks of 5.7 at 6.0 eV, 5.8 at 8.7 eV and 5.1 at 9.4 eV."]}, "run_times": {"this_property": ["HSE06 single point with band energies (15 atoms, 4×4×4 k-mesh, bands at 2 k-points): 31 s on 16 vCPUs (AMD EPYC).", "r²SCAN single point with independent-particle optics, 2 runs (15 atoms, 100 k-points): 16 s (1 k-point for the optics, 54 empty bands) and 11 min (73 empty bands, k·p interpolation between the k-points) on 4 vCPUs (AMD EPYC).", "Together these used 53 vCPU-minutes."]}}